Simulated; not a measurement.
{"formula": "Ca2NF", "space_group": "Fd-3m", "property": "Bader charges", "method": {"name": "r²SCAN, with Bader's analysis of the density", "program": "our DFT code", "known_error": "In our tests on over 100 crystals, our DFT code's and VASP's mean charges of an element differed by 0.01 e in the median, and by about 0.3 e at most, in perchlorates, where our DFT code's match a calculation with all the electrons."}, "notes": ["A Bader charge is not an oxidation state: in a salt it's usually smaller, and in an alloy it also counts how the atoms share the space.", "Our own script averages the atoms' charges, and gives any maximum of the density on a bond between two like atoms of a non-metal or metalloid to those atoms.", "The remaining notes are on the crystal's structure and ground state.", "The gap in r²SCAN is typically 20 to 30% too narrow, by our tests."], "structure": {"origin_choice": 2, "cell": {"a": 9.93}, "sites": [["Ca", "32e", 0.2396, 0.2396, 0.2396], ["N", "16c", 0, 0, 0], ["F", "16d", 0.5, 0.5, 0.5]], "relaxed_in": "r²SCAN", "starting_structure": "a calculated one from the Open Quantum Materials Database"}, "values": {"mean_charges_e": {"Ca": 1.45, "N": -2.0, "F": -0.9}, "mean_basin_volumes_Å3": {"Ca": 12.8, "N": 19.3, "F": 16.3}}, "ground_state": {"method": "r²SCAN", "program": "our DFT code", "energy_above_hull_meV_per_atom": 0, "magnetic_order": "none"}, "run_times": {"this_property": ["Our DFT code, r²SCAN single point with Bader charges (16 atoms, 6×6×6 k-mesh): 6 s on 4 vCPUs (AMD EPYC)."]}}